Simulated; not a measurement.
{"formula": "K2CuNbS4", "space_group": "Fddd", "property": "orbital make-up of the electronic states", "method": {"name": "r²SCAN+rVV10, with Löwdin's projections of the states", "program": "our DFT code", "known_error": "In our tests on 61 crystals, our DFT code and VASP agreed within 0.05 eV on a centre and 1 point on a share nine times in ten, but another choice of orbitals often changes a share by 10 to 60% of itself, and typically moves a centre by 0.1 eV, or by 0.3 for an early metal's d and 0.7 for a metal's p."}, "notes": ["Our DFT code projects the states on free atoms' orbitals, made orthogonal by Löwdin's method, and our own script averages over energy, so counts and shares are approximate.", "A shell's centre is the mean energy of the middle 80% of its filled states, over all its element's atoms, and its marks are the means around their 10% and 90% points. Its count includes its share of the bonds, so a formally empty shell has one too.", "Energies are from the valence-band top, and states are counted down to −12 eV, or −17 for K 3p, Nb 4d and S 3p. A shell may have gaps between its marks, so its centre is a mean and needn't be a level. Weight in a distant band can pull a mark far out, and the centre too.", "The shares of the highest filled and the lowest empty state are means over any states that are degenerate with them. Those within 0.3 eV can differ, since a flatter band nearby can outweigh that state.", "The rest of the states lies in shells that aren't named, such as most elements' outer s, or in no orbital, as between the atoms. Most metals' empty p shells aren't projected on, so their neighbours' counts and shares take in part of that weight.", "The remaining notes are on the crystal's structure and ground state.", "r²SCAN+rVV10 puts Cu's and Ag's filled d levels too high, so such a compound's gap is typically 0.6 to 1.1 eV too narrow, and can close."], "values": {"filled_shells": {"K 3p": {"electrons_per_atom": 6.0, "centre_eV": -13.46, "lower_mark_eV": -13.6, "upper_mark_eV": -13.3}, "Cu 3d": {"electrons_per_atom": 9.7, "centre_eV": -1.85, "lower_mark_eV": -3.4, "upper_mark_eV": -0.4}, "Nb 4d": {"electrons_per_atom": 4.0, "centre_eV": null, "lower_mark_eV": null, "upper_mark_eV": -1.2}, "S 3p": {"electrons_per_atom": 4.7, "centre_eV": -2.38, "lower_mark_eV": -3.8, "upper_mark_eV": -0.5}}, "shares_within_0.3_eV_of_the_valence_band_top_percent": {"S 3p": 63, "Cu 3d": 33, "Nb 4d": 2, "the rest": 3}, "shares_within_0.3_eV_of_the_conduction_band_bottom_percent": {"Nb 4d": 57, "S 3p": 28, "Cu 3d": 2, "the rest": 13}, "shares_of_the_highest_filled_state_percent": {"S 3p": 66, "Cu 3d": 31, "the rest": 2}, "shares_of_the_lowest_empty_state_percent": {"Nb 4d": 62, "S 3p": 25, "Cu 3d": 1, "the rest": 12}}, "structure": {"origin_choice": 2, "cell": {"a": 5.525, "b": 12.969, "c": 22.868}, "sites": [["K", "16g", 0.125, 0.125, 0.446], ["Cu", "8a", 0.125, 0.125, 0.125], ["Nb", "8b", 0.125, 0.125, 0.625], ["S", "32h", 0.1196, 0.2732, 0.9313]], "relaxed_in": "r²SCAN+rVV10", "starting_structure": "a measured one from the Crystallography Open Database"}, "ground_state": {"method": "r²SCAN+rVV10", "program": "our DFT code", "energy_above_hull_meV_per_atom": 0, "magnetic_order": "none"}, "notes_on_the_results": {"notes": ["Part of Nb 4d lies far down, among the s bands, which pull its lower mark down to −8.7 eV, and can pull its centre too, which comes out at −3.08 eV, so neither is given as a value.", "The highest energy at which K 3p holds most of the states is −13.33 eV, and the next band begins 0.45 eV above that."]}, "run_times": {"this_property": ["Our DFT code, r²SCAN+rVV10 single point with density of states (16 atoms, 5×5×5 k-mesh, 11×11×11 k-mesh for the density of states): 60 s on 16 vCPUs (AMD EPYC)."]}}